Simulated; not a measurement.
{"formula": "C10H10Br2Cl4N2O2U", "space_group": "C2/m", "property": "effective masses", "method": {"name": "r²SCAN+rVV10 without spin–orbit coupling or phonons, as the bare bands' conductivity masses, averaged over each edge's carriers at 300 K", "program": "The DFT code and BoltzTraP2 26.3.1"}, "notes": ["A carrier's mass is the harmonic mean over directions.", "The distance to the next band is the least at one k-point, among the states within 0.1 eV of the edge.", "A density-of-states mass gives the effective density of states at 300 K, and can lie under the conductivity mass where a band isn't parabolic.", "Values are capped at 50 mₑ. A heavier mass is only rough, and the interpolation's noise can make it far too light.", "In reality an actinide's 5f bands are much changed by spin–orbit coupling and by correlation, which are left out, so the figures for any edge that is made of them are only a rough guide.", "Coordinates of k are in the reciprocal axes of the conventional cell.", "The remaining notes are on the crystal's structure and ground state.", "In a crystal of molecules, the gap in r²SCAN+rVV10 was typically 35 to 45% narrower than by G₀W₀ in our tests.", "With spin–orbit coupling a gap in r²SCAN+rVV10 is usually too narrow, so it needn't be nearer the real one than the gap without."], "caution": "Some of these results are doubtful; see the notes after them.", "structure": {"cell": {"a": 15.488, "b": 8.568, "c": 6.925, "beta": 102.64}, "sites": [["N", "4i", 0.411, 0, 0.3076], ["H", "4i", 0.4402, 0, 0.1882], ["H", "8j", 0.0889, 0.2585, 0.6889], ["H", "8j", 0.1619, 0.2478, 0.3978], ["U", "2a", 0, 0, 0], ["C", "4i", 0.3306, 0, 0.617], ["C", "8j", 0.1074, 0.3622, 0.618], ["C", "8j", 0.1477, 0.3586, 0.4596], ["O", "4i", 0.0332, 0, 0.7695], ["Br", "4i", 0.2685, 0, 0.8207], ["Cl", "4g", 0, 0.3102, 0], ["Cl", "4i", 0.1697, 0, 0.1875]], "relaxed_in": "r²SCAN+rVV10", "starting_structure": "a measured one from the Crystallography Open Database"}, "values": {"electron_mass_mₑ": "over 50", "electron_masses_by_direction_mₑ": {"along b": "over 50", "at 2° from c": "over 50", "at 2° from the normal to the bc plane": "over 50"}, "electron_density_of_states_mass_mₑ": 30, "effective_density_of_conduction_states_at_300_K_per_cm3": 4.2e+21, "conduction_bottom_at": "zone-boundary point k = (0.5, 0.5, 0)", "distance_to_the_next_conduction_band_eV": 0.14, "hole_mass_mₑ": 26, "hole_masses_by_direction_mₑ": {"at 7° from c": 15, "along b": 38, "at 7° from the normal to the bc plane": 40}, "hole_density_of_states_mass_mₑ": 11, "effective_density_of_valence_states_at_300_K_per_cm3": 8.6e+20, "valence_top_at": "zone-boundary point k = (1, 0, 0)", "distance_to_the_next_valence_band_eV": 0.06}, "ground_state": {"method": "r²SCAN+rVV10", "program": "dft", "energy_above_hull_meV_per_atom": 200, "magnetic_order": "none"}, "notes_on_the_results": {"notes": ["The conduction band comes within 0.02 eV of its bottom at the zone-boundary point k = (1, 0, 0) too.", "Electrons, whose edge lies at the zone-boundary point k = (0.5, 0.5, 0): 2800 mₑ along b, 10000 at 2° from c and 70000 at 2° from the normal to the bc plane, with a harmonic mean of 6400. Their band comes within 0.02 eV of that edge at the zone-boundary point k = (1, 0, 0), where the gap counts as direct. Their density-of-states mass, with all bands and valleys, is 30.3 mₑ. At the edge's own wavevector, the next band lies 0.16 eV higher. Among the states within 0.1 eV of the edge, that vertical distance falls to about 0.14 eV.", "HSE06 puts the conduction bottom at zone-boundary point k = (0, 0, 0.5), so the electrons' masses may differ from these."], "on_the_method": {"known_error": "We have no test on crystals of molecules or on bands as narrow as its electrons' and holes', whose masses depend strongly on the functional, and whose real carriers often hop as small polarons."}}, "run_times": {"this_property": ["r²SCAN+rVV10 single point with band energies, 5 runs (31 atoms, 24 k-points): from 8 s (bands at 1 k-point) to 36 s (bands at 175 k-points) on 16 vCPUs, summing to 1.9 min.", "BoltzTraP2, band interpolation and Boltzmann transport (31 atoms, 12 bands, 176 irreducible k-points): 4 s on 4 vCPUs (AMD EPYC).", "Together these used 30 vCPU-minutes."]}}